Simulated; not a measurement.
{"material": "ZrO2 with Fe on 6.25% of the cation sites and compensating vacancies on 1.56% of the O sites, stress-free", "wanted": "its permittivity, stiffness and piezoelectric constants", "series": ["ZrO2 with 2 X on cation sites and 1 anion vacancy, in a cell of 32 formula units, stress-free: the element X changes", "Fluorite oxides with 2 Fe on cation sites and 1 anion vacancy, in a cell of 32 formula units, stress-free: the host changes", "ZrO2 with 2n Fe on cation sites and n anion vacancies, in a cell of 32 formula units, stress-free: the number n changes"], "method": "Plane-wave PAW DFT in our DFT code, at 0 K, in a neutral periodic cell of 32 formula units, Zr30Fe2O63, with a smooth cutoff centred at 570 eV (510 in HSE06). Structures were searched with the learned potential PET-MAD, and relaxed on the forces of r²SCAN+rVV10. The cations are in one fixed quasi-random arrangement. Vacancies and guest anions are on the lowest sites that a search of each stress-free phase found. The search for the tetragonal phase leans against forms in which Hf and Zr lose their eighth bond, so such a form can lie lower. The cell's edges are relaxed and its angles held, but for the monoclinic one. The moments of Fe start high and parallel, and there is no Hubbard U. Values in r²SCAN, PBEsol, LDA and HSE06 are each relaxed again in that functional, on its own lattice. Gaps are between the last filled and the first empty level on four k-points that include Γ, after a search for lower electronic states. Optical permittivities and Born charges are by perturbation theory, on k-points that our DFT code refines. The ions' harmonic response, the stiffness and the Berry phases are by finite differences on the k-point (¼, ¼, ¼), and in HSE06 on those four points.", "definitions": "Permittivities are relative and at fixed strain, stiffnesses are at fixed field, and piezoelectric constants are the proper ones. All are those of one domain, with no part from moving walls, hopping defects or a change of phase. Axes 1, 2 and 3 are x, y and z, which lie along or near each cell's a, b and c. In the polar phase a is the long axis, and c points along the polarisation as counted from the fluorite structure. The tetragonal phase has a cell like the fluorite's, and its fourfold axis is that of its largest shift, which is usually a. d33f is along c, with the plane across it clamped. A mean is a third of the trace. The effective polar frequency is that at which one vibration with all the Born charges' strength would give the ions' part of the permittivity. The shifts are means along axis 3, for a field or a strain along it, and linearity is tested only there. Coordinations are Hoppe's effective ones.", "known_errors": ["Mean errors of r²SCAN+rVV10 against measurements at room temperature, with marks that were set beforehand: monoclinic and polar fluorites' static permittivity, 17% on 4 values (mark 25%); bulk yttria-stabilised zirconia's static permittivity, 21% on 4 values (mark 20%) and 44% on 1 change with doping, which misses; doped tetragonal and cubic films' static permittivity, 41% on 6 values (mark 25%), which misses; yttria-stabilised zirconia's optical permittivity, 9% on 1 value (mark 10%).", "For HfO2 and its alloys alone, the sizes were off by these amounts: static permittivity −31 to +145% (8 values).", "For ZrO2 and its alloys alone, the sizes were off by these amounts: static permittivity −11 to +27% (6 values); optical permittivity +9% (1 value).", "Laboratories differ by up to about half on these permittivities. Stiffnesses, piezoelectric constants, strained films and uncompensated vacancies weren't checked against measurements.", "Against denser k-meshes, in one or two doped cells, the semilocal permittivities, stiffnesses and e33 moved by 0.2% at most, and the shears' e by under 2%, but the one k-point splits tetragonal HfO2's two equal principal values by up to 6%.", "In 16 polar cells VASP, along our DFT code's patterns of shifts, differed on average by 2.9% in the ions' part of ε33, 3.7% in e33 and 0.6% in C33.", "In 3 doped hafnias, the standard deviation between two or three quasi-random arrangements was 0 to 2% in the monoclinic phase's mean static permittivity, 1 to 5% in the polar one's, 18 to 39% in the tetragonal one's and 7 to 43% in e33.", "In 5 doped zirconias, the standard deviation between two or three quasi-random arrangements was 0 to 1% in the monoclinic phase's mean static permittivity, 1 to 10% in the polar one's, 2 to 7% in the tetragonal one's and 3 to 32% in e33."], "doubts": ["Some of these results are doubtful; see the notes after them."], "phases": {"polar orthorhombic (Pca2₁)": {"mean_static_permittivity": {"r²SCAN+rVV10": 26.6, "r²SCAN": 27.4, "PBEsol": 28.0, "LDA": 26.6, "HSE06": 26.1}, "static_permittivity_11_22_33": {"r²SCAN+rVV10": [21.9, 27.3, 30.6], "r²SCAN": [22.3, 28.4, 31.4], "PBEsol": [23.4, 29.5, 30.9], "LDA": [22.2, 27.7, 30.0], "HSE06": [21.4, 27.0, 29.9]}, "mean_optical_permittivity": {"r²SCAN+rVV10": 5.14, "r²SCAN": 5.12, "PBEsol": 5.68, "LDA": 5.68, "HSE06": 4.71}, "e33_C_per_m2": {"r²SCAN+rVV10": -1.31, "r²SCAN": -1.18, "PBEsol": -1.24, "LDA": -1.38, "HSE06": -1.15}, "e31_C_per_m2": {"r²SCAN+rVV10": -1.4, "r²SCAN": -1.8, "PBEsol": -1.36, "LDA": -0.72, "HSE06": -1.92}, "e32_C_per_m2": {"r²SCAN+rVV10": -1.84, "r²SCAN": -1.83, "PBEsol": -1.71, "LDA": -1.64, "HSE06": -1.74}, "e15_C_per_m2": {"r²SCAN+rVV10": -0.18, "r²SCAN": -0.26, "PBEsol": -0.2, "LDA": -0.09, "HSE06": -0.29}, "e24_C_per_m2": {"r²SCAN+rVV10": 0.83, "r²SCAN": 0.82, "PBEsol": 0.85, "LDA": 0.91, "HSE06": 0.73}, "d33_pm_per_V": {"r²SCAN+rVV10": -1.6, "r²SCAN": -1.0, "PBEsol": -1.6, "LDA": -2.5, "HSE06": -0.9}, "d31_pm_per_V": {"r²SCAN+rVV10": -2.1, "r²SCAN": -4.1, "PBEsol": -2.2, "LDA": 0.5, "HSE06": -4.8}, "d32_pm_per_V": {"r²SCAN+rVV10": -3.6, "r²SCAN": -3.3, "PBEsol": -3.4, "LDA": -3.6, "HSE06": -2.7}, "d15_pm_per_V": {"r²SCAN+rVV10": -2.5, "r²SCAN": -3.9, "PBEsol": -3.0, "LDA": -1.1, "HSE06": -4.6}, "d24_pm_per_V": {"r²SCAN+rVV10": 11.1, "r²SCAN": 11.3, "PBEsol": 12.3, "LDA": 12.7, "HSE06": 9.6}, "d33f_pm_per_V": {"r²SCAN+rVV10": -3.45, "r²SCAN": -3.13, "PBEsol": -3.42, "LDA": -3.64, "HSE06": -2.95}, "C11_C22_C33_GPa": {"r²SCAN+rVV10": [345, 377, 380], "r²SCAN": [323, 374, 380], "PBEsol": [336, 362, 364], "LDA": [367, 382, 380], "HSE06": [319, 389, 394]}, "C23_C13_C12_GPa": {"r²SCAN+rVV10": [129, 107, 139], "r²SCAN": [128, 98, 127], "PBEsol": [127, 108, 138], "LDA": [136, 124, 158], "HSE06": [131, 93, 124]}, "C44_C55_C66_GPa": {"r²SCAN+rVV10": [75, 72, 107], "r²SCAN": [73, 66, 102], "PBEsol": [70, 68, 103], "LDA": [73, 75, 110], "HSE06": [76, 64, 103]}, "Hill_bulk_and_shear_moduli_GPa": {"r²SCAN+rVV10": [205, 96], "r²SCAN": [197, 93], "PBEsol": [200, 91], "LDA": [218, 96], "HSE06": [198, 95]}, "gap_eV": {"r²SCAN+rVV10": 2.18, "r²SCAN": 2.19, "PBEsol": 1.16, "LDA": 0.91, "HSE06": 4.01}, "lattice_constants_A": {"r²SCAN+rVV10": [5.258, 5.048, 5.082], "r²SCAN": [5.275, 5.06, 5.095], "PBEsol": [5.245, 5.038, 5.07], "LDA": [5.198, 5.003, 5.03], "HSE06": [5.259, 5.045, 5.081]}, "what_explains_them_in_r²SCAN+rVV10": {"volume_per_cation_site_A3": 33.72, "density_g_per_cm3": 5.934, "by_element": {"Fe": {"coordination": 5.3, "bond_A": 2.023, "bader_charge_e": 1.88, "mean_born_charge_e": 3.76, "shift_against_O_pm_per_MV_per_cm": 1.09, "shift_against_O_pm_per_percent_of_strain": -1.43}, "Zr": {"coordination": 6.6, "bond_A": 2.141, "bader_charge_e": 2.69, "mean_born_charge_e": 5.37, "shift_against_O_pm_per_MV_per_cm": 1.07, "shift_against_O_pm_per_percent_of_strain": -0.98}, "O": {"coordination": 3.4, "bond_A": 2.134, "bader_charge_e": -1.34, "mean_born_charge_e": -2.68}}, "largest_shear_stress_that_the_held_shape_leaves_GPa": 0.7, "anions'_mean_polar_shift_A": 0.261, "moment_muB": 10.0, "vacancies'_and_guest_anions'_sites": [{"what": "anion vacancy", "bonded_sites": ["Fe", "Zr", "Zr"], "nearest_dopant_A": 2.1}], "effective_polar_frequency_per_cm": 294, "ions'_part_of_the_permittivity_33": {"linear": 25.5, "between fields of ±1 MV/cm": 25.5}, "with_the_ions_clamped": {"e33_C_per_m2": 0.62, "C33_GPa": 423}, "ions'_part_of_e33_C_per_m2": {"linear": -1.93, "between strains of ±0.5%": -1.93}}}, "tetragonal (P4₂/nmc)": {"mean_static_permittivity": {"r²SCAN+rVV10": 49.7, "r²SCAN": 53.3, "PBEsol": 50.5, "LDA": 40.2, "HSE06": 50.9}, "static_permittivity's_principal_values": {"r²SCAN+rVV10": [19.8, 56.8, 72.5], "r²SCAN": [19.5, 63.0, 77.4], "PBEsol": [21.3, 60.9, 69.3], "LDA": [22.4, 45.8, 52.3], "HSE06": [19.8, 57.0, 75.8]}, "mean_optical_permittivity": {"r²SCAN+rVV10": 5.16, "r²SCAN": 5.12, "PBEsol": 5.7, "LDA": 5.74, "HSE06": 4.74}, "gap_eV": {"r²SCAN+rVV10": 2.13, "r²SCAN": 2.13, "PBEsol": 1.17, "LDA": 0.99, "HSE06": 4.02}, "lattice_constants_A": {"r²SCAN+rVV10": [5.186, 5.076, 5.078], "r²SCAN": [5.215, 5.09, 5.09], "PBEsol": [5.166, 5.066, 5.068], "LDA": [5.095, 5.026, 5.03], "HSE06": [5.193, 5.073, 5.074]}, "share_of_Hf_and_Zr_with_eight_bonds_of_those_that_vacancies_allow": {"r²SCAN+rVV10": 1.0, "r²SCAN": 0.99, "PBEsol": 0.99, "LDA": 1.0, "HSE06": 0.99}, "no_value": {"r²SCAN+rVV10": "It's unstable against some strain, so nothing that rests on its stiffness is given."}, "what_explains_them_in_r²SCAN+rVV10": {"volume_per_cation_site_A3": 33.42, "density_g_per_cm3": 5.989, "by_element": {"Fe": {"coordination": 4.2, "bond_A": 1.95, "bader_charge_e": 1.85, "mean_born_charge_e": 3.56, "shift_against_O_pm_per_MV_per_cm": 3.23}, "Zr": {"coordination": 6.7, "bond_A": 2.152, "bader_charge_e": 2.69, "mean_born_charge_e": 5.43, "shift_against_O_pm_per_MV_per_cm": 2.44}, "O": {"coordination": 3.3, "bond_A": 2.14, "bader_charge_e": -1.34, "mean_born_charge_e": -2.7}}, "largest_shear_stress_that_the_held_shape_leaves_GPa": 0.4, "anions'_mean_tetragonal_shift_along_a_b_c_A": [0.26, 0.0, 0.05], "moment_muB": 10.0, "vacancies'_and_guest_anions'_sites": [{"what": "anion vacancy", "bonded_sites": ["Fe", "Zr", "Zr", "Zr"], "nearest_dopant_A": 2.1}], "effective_polar_frequency_per_cm": 205, "ions'_part_of_the_permittivity_33": {"linear": 58.1, "between fields of ±1 MV/cm": 60.6}}}, "monoclinic (P2₁/c)": {"mean_static_permittivity": {"r²SCAN+rVV10": 20.0, "r²SCAN": 20.4, "PBEsol": 21.2, "LDA": 20.1, "HSE06": 19.4}, "static_permittivity's_principal_values": {"r²SCAN+rVV10": [16.9, 21.0, 22.2], "r²SCAN": [17.3, 21.3, 22.5], "PBEsol": [17.9, 22.0, 23.6], "LDA": [16.9, 20.8, 22.5], "HSE06": [16.9, 20.2, 21.3]}, "mean_optical_permittivity": {"r²SCAN+rVV10": 4.96, "r²SCAN": 4.92, "PBEsol": 5.44, "LDA": 5.45, "HSE06": 4.53}, "Hill_bulk_and_shear_moduli_GPa": {"r²SCAN+rVV10": [175, 87]}, "gap_eV": {"r²SCAN+rVV10": 1.99, "r²SCAN": 1.98, "PBEsol": 0.98, "LDA": 0.71, "HSE06": 3.81}, "lattice_constants_A": {"r²SCAN+rVV10": [5.298, 5.131, 5.2], "r²SCAN": [5.331, 5.153, 5.198], "PBEsol": [5.297, 5.128, 5.185], "LDA": [5.244, 5.086, 5.153], "HSE06": [5.319, 5.148, 5.174]}, "what_explains_them_in_r²SCAN+rVV10": {"angles_deg": [90.0, 90.0, 99.2], "volume_per_cation_site_A3": 34.89, "density_g_per_cm3": 5.736, "by_element": {"Fe": {"coordination": 5.4, "bond_A": 2.037, "bader_charge_e": 1.86, "mean_born_charge_e": 3.68, "shift_against_O_pm_per_MV_per_cm": 0.8}, "Zr": {"coordination": 6.6, "bond_A": 2.137, "bader_charge_e": 2.68, "mean_born_charge_e": 5.3, "shift_against_O_pm_per_MV_per_cm": 0.57}, "O": {"coordination": 3.4, "bond_A": 2.132, "bader_charge_e": -1.34, "mean_born_charge_e": -2.64}}, "largest_shear_stress_that_the_held_shape_leaves_GPa": 0.4, "moment_muB": 10.0, "vacancies'_and_guest_anions'_sites": [{"what": "anion vacancy", "bonded_sites": ["Fe", "Zr", "Zr"], "nearest_dopant_A": 2.1}], "effective_polar_frequency_per_cm": 344, "ions'_part_of_the_permittivity_33": {"linear": 15.9, "between fields of ±1 MV/cm": 15.9}}}}, "changes": {"from": "ZrO2, stress-free", "the polar phase's mean static permittivity": {"r²SCAN+rVV10": 1.6, "r²SCAN": 1.6, "PBEsol": 1.6, "LDA": 2.1, "HSE06": 1.3, "methods_agree_on_the_sign": "yes"}, "the polar phase's e33, in C/m²": {"r²SCAN+rVV10": 0.35, "r²SCAN": 0.3, "PBEsol": 0.32, "LDA": 0.4, "HSE06": 0.26, "methods_agree_on_the_sign": "yes"}, "the polar phase's d33 with its plane clamped, in pm/V": {"r²SCAN+rVV10": 0.98, "r²SCAN": 0.77, "PBEsol": 0.87, "LDA": 1.12, "HSE06": 0.61, "methods_agree_on_the_sign": "yes"}, "the tetragonal phase's mean static permittivity": {"r²SCAN+rVV10": 1.0, "r²SCAN": -3.5, "PBEsol": -1.0, "LDA": 0.0, "HSE06": -1.4, "methods_agree_on_the_sign": "no"}, "the monoclinic phase's mean static permittivity": {"r²SCAN+rVV10": 0.2, "r²SCAN": 0.3, "PBEsol": 0.6, "LDA": 0.6, "HSE06": 0.2, "methods_agree_on_the_sign": "too close to tell"}}, "r²SCAN+rVV10_structure_of_the_polar_phase": {"cell_A": [[10.517, 0.0, 0.0], [0.0, 10.096, 0.0], [0.0, 0.0, 10.163]], "fractional_positions": {"Fe": "0.0006 0.9895 0.9925; 0.7748 0.5052 0.7372", "Zr": "0.9857 0.9919 0.4990; 0.0149 0.7598 0.7520; 0.0143 0.7626 0.2423; 0.9801 0.4917 0.9958; 0.9868 0.4924 0.4987; 0.0076 0.2568 0.7518; 0.0149 0.2548 0.2495; 0.7672 0.9910 0.7536; 0.7585 0.9853 0.2605; 0.7376 0.7556 0.9934; 0.7339 0.7568 0.5035; 0.7666 0.4914 0.2528; 0.7268 0.2762 0.9853; 0.7367 0.2637 0.5083; 0.4888 0.9903 0.0022; 0.4845 0.9918 0.5032; 0.5162 0.7542 0.7510; 0.5157 0.7539 0.2498; 0.4788 0.4918 0.0033; 0.4861 0.4905 0.5037; 0.5114 0.2587 0.7492; 0.5200 0.2572 0.2540; 0.2657 0.9903 0.7527; 0.2667 0.9903 0.2503; 0.2364 0.7576 0.0001; 0.2334 0.7574 0.4997; 0.2613 0.4914 0.7500; 0.2641 0.4882 0.2526; 0.2299 0.2541 0.9997; 0.2341 0.2578 0.5022", "O": "0.8674 0.8536 0.8709; 0.8850 0.8581 0.6228; 0.8634 0.8526 0.3726; 0.8878 0.8932 0.1187; 0.9330 0.5935 0.8198; 0.8180 0.5903 0.5664; 0.9351 0.5910 0.3167; 0.8182 0.5942 0.0768; 0.8566 0.3686 0.8652; 0.8876 0.3576 0.6206; 0.8667 0.3559 0.3725; 0.8784 0.3447 0.1175; 0.9204 0.1010 0.8519; 0.8220 0.0955 0.5819; 0.9269 0.0909 0.3208; 0.6173 0.8911 0.8753; 0.6347 0.8954 0.6262; 0.6153 0.8921 0.3761; 0.6410 0.8872 0.1256; 0.6839 0.6526 0.8167; 0.5644 0.6624 0.5679; 0.6824 0.6572 0.3224; 0.5654 0.6593 0.0675; 0.6005 0.3844 0.8829; 0.6367 0.3987 0.6331; 0.6174 0.3925 0.3786; 0.6310 0.3969 0.1268; 0.6780 0.1565 0.8231; 0.5679 0.1614 0.5721; 0.6851 0.1571 0.3298; 0.5998 0.1432 0.0831; 0.3681 0.8555 0.8762; 0.3842 0.8556 0.6261; 0.3658 0.8552 0.3751; 0.3902 0.8566 0.1248; 0.4304 0.5891 0.8211; 0.3162 0.5895 0.5693; 0.4331 0.5870 0.3195; 0.3125 0.5883 0.0737; 0.3560 0.3566 0.8754; 0.3829 0.3567 0.6256; 0.3675 0.3534 0.3768; 0.3845 0.3504 0.1260; 0.4318 0.0919 0.8271; 0.3193 0.0917 0.5742; 0.4353 0.0897 0.3219; 0.3246 0.0926 0.0728; 0.1172 0.8963 0.8765; 0.1350 0.8948 0.6244; 0.1136 0.8930 0.3733; 0.1441 0.8871 0.1263; 0.1828 0.6605 0.8207; 0.0671 0.6595 0.5717; 0.1809 0.6585 0.3189; 0.0619 0.6621 0.0652; 0.1083 0.3905 0.8739; 0.1336 0.3925 0.6246; 0.1170 0.3914 0.3744; 0.1309 0.3905 0.1236; 0.1781 0.1572 0.8208; 0.0668 0.1567 0.5745; 0.1813 0.1561 0.3240; 0.0632 0.1473 0.0752"}}, "notes_on_the_results": {"doubts": ["In r²SCAN+rVV10 the tetragonal cell would deform if it were wholly free, so its permittivity is only that of a held cell. The other methods weren't tested for that."]}, "run_times": ["one phase's search with PET-MAD, and its r²SCAN+rVV10 relaxations in our DFT code, 6 runs (95 atoms): 1,051 to 2,413 s each on 8 vCPUs (AMD EPYC).", "r²SCAN+rVV10 relaxations and responses to fields and strains, for 3 phases, in our DFT code (95 atoms): 9,685 s on 16 vCPUs (AMD EPYC).", "the phases relaxed again in r²SCAN, in our DFT code, with steps from PET-MAD (95 atoms): 317 s on 8 vCPUs (AMD EPYC).", "r²SCAN relaxations and responses to fields and strains, for 3 phases, in our DFT code (95 atoms): 4,247 s on 16 vCPUs (AMD EPYC).", "the phases relaxed again in PBEsol, in our DFT code, with steps from PET-MAD (95 atoms): 213 s on 8 vCPUs (AMD EPYC).", "PBEsol relaxations and responses to fields and strains, for 3 phases, in our DFT code (95 atoms): 2,613 s on 16 vCPUs (AMD EPYC).", "the phases relaxed again in LDA, in our DFT code, with steps from PET-MAD (95 atoms): 358 s on 8 vCPUs (AMD EPYC).", "LDA relaxations and responses to fields and strains, for 3 phases, in our DFT code (95 atoms): 2,605 s on 16 vCPUs (AMD EPYC).", "HSE06 relaxations and responses to fields and strains, for 3 phases, in our DFT code (95 atoms): 744 s on one H200."]}